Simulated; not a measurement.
{"formula": "Sr2AlGe3", "space_group": "Fmmm", "property": "Bader charges", "method": {"name": "r²SCAN, with Bader's analysis of the density", "program": "our DFT code", "known_error": "In our tests on over 100 crystals, our DFT code's and VASP's mean charges of an element differed by 0.01 e in the median, and by about 0.3 e at most, in perchlorates, where our DFT code's match a calculation with all the electrons."}, "notes": ["A Bader charge is not an oxidation state: in a salt it's usually smaller, and in an alloy it also counts how the atoms share the space.", "Our own script averages the atoms' charges, and gives any maximum of the density on a bond between two like atoms of a non-metal or metalloid to those atoms.", "Electrons between the atoms, as in an electride, count as an atom's unless the density has a maximum there."], "values": {"mean_charges_e": {"Sr": 1.36, "Al": 1.07, "Ge": -1.26}, "mean_basin_volumes_Å3": {"Sr": 20.4, "Al": 16.1, "Ge": 32.1}}, "structure": {"cell": {"a": 8.973, "b": 9.303, "c": 14.681}, "sites": [["Sr", "8f", 0.25, 0.25, 0.25], ["Sr", "8h", 0, 0.2382, 0], ["Al", "8i", 0, 0, 0.335], ["Ge", "8i", 0, 0, 0.1656], ["Ge", "16n", 0.2406, 0, 0.4145]], "relaxed_in": "r²SCAN", "starting_structure": "a calculated one from the Alexandria database"}, "ground_state": {"method": "r²SCAN", "program": "our DFT code", "energy_above_hull_meV_per_atom": 92, "magnetic_order": "none"}, "notes_on_the_results": {"notes": ["The remaining notes are on the crystal's structure and ground state.", "Another structure of this formula, one from Alexandria in space group Pnma, lies 85 meV per atom below the crystal."]}, "run_times": {"this_property": ["Our DFT code, r²SCAN single point with Bader charges (12 atoms, 288 k-points): 19 s on 16 vCPUs (Intel Xeon)."]}}